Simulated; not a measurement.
{"formula": "Au6Ge2Sb", "space_group": "C2/m", "property": "plasma frequency and Fermi velocity", "method": {"name": "r²SCAN", "program": "The DFT code and BoltzTraP2 26.3.1", "known_error": "In our tests on 28 metals, its plasma frequencies missed the measured ones by 13% in the median and were mostly too high, most of all in the magnets Fe and FeSn, at 1.7 and 2.6 times the measured."}, "notes": ["BoltzTraP2 interpolated the bands from 7144 irreducible k-points. The sums over the Fermi surface are at 300 K, without spin–orbit coupling. The plasma frequency is Drude's, unscreened. All electrons are taken to have one mean free path λ, which isn't calculated. Correlations that make electrons heavier are left out."], "values": {"plasma_frequency_eV": 6.43, "rms_fermi_velocity_1e5_m_per_s": 9.52, "resistivity_times_mean_free_path_1e-16_ohm_m2": 12.0, "lowest_plasma_frequency_eV": 6.28, "highest_plasma_frequency_eV": 6.52, "resistivity_times_mean_free_path_along_best_axis_1e-16_ohm_m2": 11.7, "resistivity_times_mean_free_path_along_worst_axis_1e-16_ohm_m2": 12.5}, "structure": {"cell": {"a": 11.836, "b": 3.752, "c": 8.207, "beta": 99.94}, "sites": [["Au", "4i", 0.0143, 0, 0.6684], ["Au", "4i", 0.303, 0, 0.3012], ["Au", "4i", 0.3216, 0, 0.9417], ["Ge", "4i", 0.3565, 0, 0.6217], ["Sb", "2a", 0, 0, 0]], "relaxed_in": "r²SCAN", "starting_structure": "a calculated one from the Alexandria database"}, "ground_state": {"method": "r²SCAN", "program": "dft", "energy_above_hull_meV_per_atom": 89, "magnetic_order": "none"}, "notes_on_the_results": {"notes": ["The plasma frequency is 6.52 eV at 12° from [101], 6.48 along b and 6.28 at 9° from [10−1], with a root mean square of 6.43. On their own k-mesh, these sums have 0.35 states per eV and atom at the Fermi level.", "The resistivity times λ is 11.7 × 10⁻¹⁶ Ω m² along b, 11.8 at 4° from [101] and 12.5 at 23° from c, with a harmonic mean of 12.0."]}, "run_times": {"this_property": ["r²SCAN single point with band energies, 17 runs (9 atoms, 240 k-points): from 12 s (bands at 353 k-points) to 31 s (bands at 1,020 k-points) on 16 vCPUs (AMD EPYC), summing to 6.6 min.", "BoltzTraP2, band interpolation and Boltzmann transport, 4 runs (9 atoms, 7 bands): from 13 s (353 irreducible k-points) to 38 s (2,492 irreducible k-points) on 4 vCPUs (AMD EPYC), summing to 82 s.", "BoltzTraP2, band interpolation and Boltzmann transport (9 atoms, 7 bands, 7,144 irreducible k-points): 3.7 min on 32 vCPUs (AMD EPYC).", "Together these used 3.8 vCPU-hours."]}}